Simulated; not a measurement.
{"formula": "MnCoPt2", "space_group": "P4/mmm", "property": "plasma frequency and Fermi velocity", "method": {"name": "r²SCAN", "program": "The DFT code and BoltzTraP2 26.3.1", "known_error": "In our tests on 28 metals, its plasma frequencies missed the measured ones by 13% in the median and were mostly too high, most of all in the magnets Fe and FeSn, at 1.7 and 2.6 times the measured."}, "notes": ["BoltzTraP2 interpolated the bands from 2025 irreducible k-points. The sums over the Fermi surface are at 300 K, without spin–orbit coupling. The plasma frequency is Drude's, unscreened. All electrons are taken to have one mean free path λ, which isn't calculated. Correlations that make electrons heavier are left out.", "These are the figures of the magnetic order that is given, and can change much with that order.", "The remaining notes are on the crystal's structure and ground state.", "r²SCAN puts the magnetic metals Cr, Fe and Co too low in energy beside many of their compounds, so one that has been made can seem unstable, most of all where that element is among its competing phases.", "r²SCAN can give a metal moments that are too large, or that the real one lacks, and can choose the wrong order."], "caution": "The crystal's structure or ground state is in some doubt; see the notes after the results.", "values": {"plasma_frequency_eV": 4.71, "rms_fermi_velocity_1e5_m_per_s": 5.51, "resistivity_times_mean_free_path_1e-16_ohm_m2": 13.2, "lowest_plasma_frequency_eV": 4.7, "highest_plasma_frequency_eV": 4.75, "resistivity_times_mean_free_path_along_best_axis_1e-16_ohm_m2": 11.9, "resistivity_times_mean_free_path_along_worst_axis_1e-16_ohm_m2": 14.0}, "structure": {"cell": {"a": 3.923, "c": 3.662}, "sites": [["Mn", "1a", 0, 0, 0], ["Co", "1c", 0.5, 0.5, 0], ["Pt", "2e", 0, 0.5, 0.5]], "relaxed_in": "r²SCAN", "starting_structure": "a calculated one from the Alexandria database"}, "ground_state": {"method": "r²SCAN", "program": "dft", "energy_above_hull_meV_per_atom": 36, "magnetic_order": "antiferromagnetic"}, "notes_on_the_results": {"notes": ["The plasma frequency is 4.70 eV in the ab plane and 4.75 along c, with a root mean square of 4.71. On their own k-mesh, these sums have 0.39 states per eV and atom at the Fermi level.", "The resistivity times λ is 14.0 × 10⁻¹⁶ Ω m² in the ab plane and 11.9 along c, with a harmonic mean of 13.2.", "The remaining notes are on the crystal's structure and ground state.", "In its magnetic order, a distortion strains the crystal by up to 0.4%, which is averaged out in the structure that is given."]}, "run_times": {"this_property": ["r²SCAN single point with band energies, 11 runs (8 atoms, 784 k-points, spin-polarised): from 21 s (bands at 125 k-points) to 31 s (bands at 320 k-points) on 16 vCPUs (AMD EPYC), summing to 4.5 min.", "BoltzTraP2, band interpolation and Boltzmann transport, 4 runs (8 atoms): from 9 s (12 bands, 125 irreducible k-points) to 46 s (14 bands, 2,025 irreducible k-points) on 4 vCPUs (AMD EPYC), summing to 79 s.", "Together these used 78 vCPU-minutes."]}}